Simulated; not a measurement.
{"material": "amorphous Ta₀.₆La₀.₄O₂.₁ on Si", "family": "amorphous insulators on silicon, germanium and other cubic channels", "design": {"channel": "Si", "host": "Ta", "guest": "La", "share": 0.4, "nitrogen": 0}, "what": "one cell of amorphous Ta₀.₆La₀.₄O₂.₁", "formula": "La12Ta18O63", "method": "Quenched from the melt with the learned potential PET-MAD, which also gave the vibrations, and relaxed with its cell in r²SCAN (our DFT code). The gap with vibrations is from one snapshot, so its difference from the gap at rest is noisy. A gap is at Γ. It passes over one filled level for every 20 anions, and up to as many empty ones that are spread over fewer than ten atoms. The optical permittivity is from r²SCAN in VASP.", "check_against_measurements": {"summary": "This method failed its check, against internal photoemission from one group on 12 channels and photoemission from seven groups on silicon. Between channels, a change in the insulator's conduction edge over the channel's valence edge was 0.68 eV off (root mean square), where 0.5 was allowed and predicting no change gives 0.70. A change of insulator was 0.69 eV off for electrons, against 0.64, and 0.87 for holes, against 0.92. Without silica, both were about twice as far off as predicting no change. Against internal photoemission, the conduction edges of insulators other than silica lay 0.5 eV too low on silicon, on average, and 0.5 eV too high on germanium. Barriers for holes were 0.7 eV too high on average, and Al₂O₃'s and HfO₂'s on silicon 0.9 to 2.3 eV too high. Nine of the alloy channels weren't compared, SiGe among them. The channel's gap, which the barrier for electrons subtracts, is unchecked, as are the density, the permittivity and the bonds.", "properties": {}}, "caveats": ["By our own rule, a cell is partly crystallised if its cations' strongest Bragg peak is over half a perfect crystal's. Glassy ones have 0.15 to 0.4 of it, and some lie between.", "The hybrid's gaps of these glasses can miss those of real films by about 2 eV either way. Silica's is 9.9 eV against a measured 8.9 (Afanas'ev and Stesmans, 2000)."], "quench_ps": 14.4, "partly_crystallised": false, "density_g_cm3": 6.616, "optical_permittivity_zz": 3.796, "gap_ev": {"r2scan": 4.321, "hse06": 5.398, "dielectric_dependent_pbe0": 6.29, "dielectric_dependent_pbe0_with_vibrations": 6.184}, "cations": {"La": {"anions_around": 7.167, "median_bond_angstrom": 2.49}, "Ta": {"anions_around": 5.444, "median_bond_angstrom": 1.955}}, "largest_force_left_ev_angstrom": 0.035, "structure_from_learned_potential": {"lattice_angstrom": [[11.359, 0.0, 0.0], [0.0, 11.359, 0.0], [0.0, 0.0, 11.359]], "sites_fractional": [["O", 0.3469, 0.3655, 0.9718], ["O", 0.7345, 0.5933, 0.6777], ["O", 0.2006, 0.8081, 0.9873], ["Ta", 0.5398, 0.4353, 0.7442], ["O", 0.1709, 0.0271, 0.6108], ["La", 0.0259, 0.1427, 0.215], ["Ta", 0.2305, 0.4284, 0.8522], ["Ta", 0.0536, 0.8402, 0.2305], ["O", 0.5074, 0.2865, 0.8264], ["O", 0.7906, 0.5328, 0.1517], ["O", 0.7702, 0.1416, 0.8554], ["O", 0.8998, 0.2289, 0.036], ["O", 0.0024, 0.7345, 0.3777], ["La", 0.7046, 0.0882, 0.3274], ["Ta", 0.2175, 0.96, 0.4707], ["O", 0.6794, 0.3699, 0.6731], ["O", 0.4266, 0.7704, 0.151], ["O", 0.9505, 0.6197, 0.6257], ["O", 0.0734, 0.9871, 0.8524], ["Ta", 0.9977, 0.9356, 0.7049], ["Ta", 0.127, 0.4214, 0.4319], ["O", 0.621, 0.8032, 0.6423], ["O", 0.1409, 0.1563, 0.0104], ["O", 0.2242, 0.7953, 0.4933], ["O", 0.5134, 0.5634, 0.6239], ["O", 0.1839, 0.301, 0.5187], ["O", 0.7328, 0.4483, 0.4824], ["Ta", 0.8406, 0.8263, 0.3995], ["O", 0.8593, 0.2088, 0.2926], ["O", 0.3173, 0.0142, 0.8753], ["La", 0.2322, 0.387, 0.1511], ["O", 0.6058, 0.9256, 0.8428], ["O", 0.5773, 0.5313, 0.864], ["O", 0.6455, 0.3099, 0.0431], ["O", 0.0706, 0.9585, 0.1104], ["Ta", 0.8133, 0.6839, 0.1079], ["O", 0.1461, 0.534, 0.7532], ["O", 0.1822, 0.2807, 0.7899], ["O", 0.3627, 0.4332, 0.7324], ["O", 0.4468, 0.7992, 0.9238], ["Ta", 0.3614, 0.1068, 0.2372], ["O", 0.4157, 0.2461, 0.1537], ["O", 0.4729, 0.3164, 0.5589], ["O", 0.1041, 0.7792, 0.6987], ["Ta", 0.627, 0.3104, 0.5075], ["La", 0.6871, 0.7199, 0.8383], ["Ta", 0.7487, 0.1756, 0.0114], ["O", 0.2998, 0.5838, 0.1238], ["O", 0.4788, 0.0555, 0.6863], ["O", 0.7339, 0.0468, 0.1092], ["La", 0.7069, 0.0176, 0.682], ["Ta", 0.4418, 0.9345, 0.7924], ["O", 0.9125, 0.94, 0.2909], ["La", 0.0568, 0.6575, 0.8932], ["Ta", 0.4912, 0.2666, 0.9943], ["La", 0.5542, 0.9157, 0.0779], ["O", 0.119, 0.457, 0.9746], ["O", 0.5284, 0.1117, 0.9852], ["Ta", 0.8461, 0.4803, 0.6175], ["O", 0.1592, 0.5796, 0.5115], ["La", 0.9853, 0.221, 0.8326], ["Ta", 0.0578, 0.7126, 0.5458], ["O", 0.9102, 0.3872, 0.7318], ["Ta", 0.1844, 0.0033, 0.9828], ["La", 0.346, 0.6653, 0.3145], ["La", 0.3158, 0.6388, 0.6699], ["Ta", 0.6255, 0.6742, 0.5475], ["O", 0.3039, 0.607, 0.8879], ["O", 0.6348, 0.2919, 0.3442], ["O", 0.3748, 0.8276, 0.6934], ["O", 0.9299, 0.0816, 0.6783], ["La", 0.3236, 0.2095, 0.6497], ["O", 0.678, 0.754, 0.0422], ["O", 0.7395, 0.9338, 0.4675], ["Ta", 0.3338, 0.7134, 0.0188], ["O", 0.9833, 0.7271, 0.1287], ["O", 0.3116, 0.0093, 0.1167], ["O", 0.9653, 0.8677, 0.5424], ["O", 0.6864, 0.1616, 0.5333], ["La", 0.8348, 0.4044, 0.3038], ["O", 0.3451, 0.0444, 0.4088], ["O", 0.9589, 0.4409, 0.4862], ["O", 0.7758, 0.7667, 0.2543], ["O", 0.8647, 0.8681, 0.7649], ["O", 0.2221, 0.1962, 0.2634], ["O", 0.7739, 0.6856, 0.4686], ["O", 0.518, 0.0427, 0.248], ["O", 0.2611, 0.4692, 0.3397], ["O", 0.113, 0.9843, 0.3513], ["O", 0.2034, 0.7914, 0.2481], ["O", 0.8623, 0.6596, 0.9427], ["O", 0.5165, 0.6961, 0.428], ["O", 0.0543, 0.3707, 0.2858]]}, "structure_after_r2scan": {"lattice_angstrom": [[11.546, 0.138, -0.353], [0.138, 11.214, -0.1], [-0.353, -0.1, 11.512]], "sites_fractional": [["O", 0.3501, 0.3641, 0.9697], ["O", 0.7548, 0.5904, 0.6812], ["O", 0.1907, 0.8072, 0.9873], ["Ta", 0.5462, 0.4265, 0.7592], ["O", 0.2125, 0.0531, 0.58], ["La", 0.031, 0.1654, 0.2102], ["Ta", 0.2398, 0.4309, 0.8463], ["Ta", 0.0457, 0.8608, 0.241], ["O", 0.5029, 0.2769, 0.8306], ["O", 0.8152, 0.5218, 0.1426], ["O", 0.7583, 0.1275, 0.8529], ["O", 0.9069, 0.2236, 0.0256], ["O", 0.0033, 0.7419, 0.3871], ["La", 0.7132, 0.0952, 0.323], ["Ta", 0.2217, 0.962, 0.4494], ["O", 0.6661, 0.3499, 0.6823], ["O", 0.4344, 0.7527, 0.1602], ["O", 0.9712, 0.6266, 0.635], ["O", 0.0463, 0.9879, 0.864], ["Ta", 0.9694, 0.9298, 0.7154], ["Ta", 0.1292, 0.4342, 0.4192], ["O", 0.6277, 0.7967, 0.6274], ["O", 0.1392, 0.162, 0.0085], ["O", 0.2179, 0.8047, 0.5196], ["O", 0.5302, 0.5688, 0.6542], ["O", 0.1876, 0.3135, 0.5054], ["O", 0.7339, 0.4485, 0.5014], ["Ta", 0.8336, 0.8159, 0.3966], ["O", 0.8563, 0.2186, 0.2744], ["O", 0.2842, 0.0132, 0.8667], ["La", 0.2352, 0.3902, 0.1437], ["O", 0.5987, 0.9119, 0.8458], ["O", 0.6053, 0.5138, 0.8795], ["O", 0.6374, 0.2779, 0.0436], ["O", 0.0689, 0.9662, 0.1186], ["Ta", 0.8247, 0.6762, 0.1035], ["O", 0.1676, 0.5523, 0.7507], ["O", 0.1844, 0.2874, 0.7803], ["O", 0.3699, 0.4342, 0.7331], ["O", 0.4267, 0.8306, 0.9515], ["Ta", 0.3652, 0.1017, 0.2288], ["O", 0.4154, 0.2426, 0.1468], ["O", 0.4692, 0.3166, 0.5372], ["O", 0.0955, 0.8012, 0.7093], ["Ta", 0.6247, 0.3096, 0.5129], ["La", 0.6869, 0.7113, 0.8352], ["Ta", 0.7586, 0.1645, 0.0071], ["O", 0.2725, 0.5986, 0.1271], ["O", 0.4701, 0.058, 0.6997], ["O", 0.7376, 0.0357, 0.0999], ["La", 0.6792, 0.0112, 0.6809], ["Ta", 0.4347, 0.9464, 0.8146], ["O", 0.9013, 0.9346, 0.2927], ["La", 0.0567, 0.6603, 0.882], ["Ta", 0.4813, 0.245, 0.991], ["La", 0.5638, 0.8997, 0.0909], ["O", 0.1265, 0.4622, 0.958], ["O", 0.4856, 0.0832, 0.9672], ["Ta", 0.8717, 0.4932, 0.6108], ["O", 0.1602, 0.5864, 0.509], ["La", 0.9925, 0.2202, 0.8324], ["Ta", 0.0666, 0.7281, 0.5495], ["O", 0.9243, 0.3886, 0.7211], ["Ta", 0.1753, 0.0021, 0.9818], ["La", 0.3425, 0.6695, 0.3142], ["La", 0.3296, 0.6398, 0.6672], ["Ta", 0.6353, 0.6553, 0.5501], ["O", 0.3304, 0.6076, 0.8982], ["O", 0.6432, 0.3004, 0.3499], ["O", 0.3908, 0.8225, 0.7181], ["O", 0.9247, 0.0845, 0.6795], ["La", 0.3269, 0.2175, 0.6405], ["O", 0.6827, 0.7385, 0.0365], ["O", 0.7281, 0.9258, 0.4483], ["Ta", 0.3297, 0.7162, 0.0237], ["O", 0.9826, 0.7372, 0.1431], ["O", 0.3069, 0.0009, 0.113], ["O", 0.9463, 0.8654, 0.5503], ["O", 0.6773, 0.1535, 0.5288], ["La", 0.8205, 0.412, 0.3099], ["O", 0.3517, 0.0222, 0.3821], ["O", 0.9625, 0.453, 0.473], ["O", 0.7733, 0.7516, 0.2503], ["O", 0.8392, 0.867, 0.7667], ["O", 0.2332, 0.2012, 0.2556], ["O", 0.7767, 0.6742, 0.4678], ["O", 0.5263, 0.0463, 0.2401], ["O", 0.2596, 0.4775, 0.3328], ["O", 0.0925, 0.012, 0.3588], ["O", 0.2013, 0.8259, 0.2917], ["O", 0.8712, 0.661, 0.9423], ["O", 0.5127, 0.6567, 0.4374], ["O", 0.0539, 0.3786, 0.2738]]}, "run_times": ["r²SCAN and HSE06 on the channel's crystal in our DFT code (8 atoms): 26 s on 16 vCPUs (Intel Xeon).", "melt, quench and vibrations of the glass with PET-MAD, 6 runs (93 atoms): 1,301 to 1,402 s each on 4 vCPUs (AMD EPYC).", "r²SCAN relaxation of the glass in our DFT code, 6 runs (93 atoms): 274 to 782 s each on 16 vCPUs (AMD EPYC, Intel Xeon).", "levels of the glass in our DFT code, once with HSE06 and twice with dielectric-dependent PBE0, 6 runs (93 atoms): 253 to 1,895 s each on 16 vCPUs (AMD EPYC, Intel Xeon).", "melt and quench of the insulator on the channel with PET-MAD, 10 runs (209 atoms): 446 to 1,319 s each on 16 vCPUs (AMD EPYC, Intel Xeon).", "r²SCAN relaxation of the stack in our DFT code, 10 runs (209 atoms): 156 to 554 s each on 16 vCPUs (AMD EPYC, Intel Xeon)."]}